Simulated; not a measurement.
{"formula": "CsScGeBr6", "space_group": "P312", "property": "Bader charges", "method": {"name": "r²SCAN+rVV10, with Bader's analysis of the density", "program": "our DFT code", "known_error": "In our tests on over 100 crystals, our DFT code's and VASP's mean charges of an element differed by 0.01 e in the median, and by about 0.3 e at most, in perchlorates, where our DFT code's match a calculation with all the electrons."}, "notes": ["A Bader charge is not an oxidation state: in a salt it's usually smaller, and in an alloy it also counts how the atoms share the space.", "Our own script averages the atoms' charges, and gives any maximum of the density on a bond between two like atoms of a non-metal or metalloid to those atoms.", "The remaining notes are on the crystal's structure and ground state.", "The gap of a halide in r²SCAN+rVV10 is typically 25 to 35% too narrow, by our tests."], "values": {"mean_charges_e": {"Cs": 0.88, "Sc": 1.92, "Ge": 1.04, "Br": -0.64}, "mean_basin_volumes_Å3": {"Cs": 39.5, "Sc": 10.4, "Ge": 17.2, "Br": 39.5}}, "structure": {"cell": {"a": 7.011, "c": 8.038}, "sites": [["Cs", "1a", 0, 0, 0], ["Sc", "1d", "1/3", "2/3", 0.5], ["Ge", "1f", "2/3", "1/3", 0.5], ["Br", "6l", 0.0143, 0.3723, 0.6923]], "relaxed_in": "r²SCAN+rVV10", "starting_structure": "a calculated one from the Alexandria database"}, "ground_state": {"method": "r²SCAN+rVV10", "program": "our DFT code", "energy_above_hull_meV_per_atom": 48, "magnetic_order": "none"}, "notes_on_the_results": {"notes": ["The basins leave out 11% of the cell, where the density is under 0.001 electrons per bohr³."]}, "run_times": {"this_property": ["Our DFT code, r²SCAN+rVV10 single point with Bader charges (9 atoms, 150 k-points): 19 s on 4 vCPUs (AMD EPYC)."]}}